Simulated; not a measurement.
{"formula": "CaMnPdAs2", "space_group": "I-4m2", "property": "orbital make-up of the electronic states", "method": {"name": "r²SCAN, with Löwdin's projections of the states", "program": "our DFT code", "known_error": "In our tests on 61 crystals, our DFT code and VASP agreed within 0.05 eV on a centre and 1 point on a share nine times in ten, but another choice of orbitals often changes a share by 10 to 60% of itself, and typically moves a centre by 0.1 eV, or by 0.3 for an early metal's d and 0.7 for a metal's p."}, "notes": ["Our DFT code projects the states on free atoms' orbitals, made orthogonal by Löwdin's method, and our own script averages over energy, so counts and shares are approximate.", "A shell's centre is the mean energy of the middle 80% of its filled states, over all its element's atoms, and its marks are the means around their 10% and 90% points. Its count includes its share of the bonds, so a formally empty shell has one too.", "Energies are from the Fermi level, and states are counted down to −12 eV, or −17 for As 4s and As 4p. A shell may have gaps between its marks, so its centre is a mean and needn't be a level. Weight in a distant band can pull a mark far out, and the centre too.", "Densities of states are of both spins, and are converged to about 5%, except beside narrow peaks and in dips. Those at the Fermi level are averaged over about 0.1 eV, so beside a steep edge they take in its tail.", "The rest of the states lies in shells that aren't named, such as most elements' outer s, or in no orbital, as between the atoms. Most metals' empty p shells aren't projected on, so their neighbours' counts and shares take in part of that weight.", "The empty d shell of Ca is projected on for the shares, and not for the counts.", "The d shell of Ca is wide enough to take in part of the neighbours' states, so its weight at the Fermi level can be too high.", "The remaining notes are on the crystal's structure and ground state.", "r²SCAN can give a metal moments that are too large, or that the real one lacks, and can choose the wrong order."], "values": {"filled_shells": {"Mn 3d": {"electrons_per_atom": 5.6, "centre_eV": -3.26, "lower_mark_eV": -4.9, "upper_mark_eV": -1.2}, "Pd 4d": {"electrons_per_atom": 9.3, "centre_eV": -3.45, "lower_mark_eV": -5.2, "upper_mark_eV": -1.5}, "As 4s": {"electrons_per_atom": 1.7, "centre_eV": -11.63, "lower_mark_eV": -12.9, "upper_mark_eV": -5.8}, "As 4p": {"electrons_per_atom": 4.1, "centre_eV": -3.83, "lower_mark_eV": -5.9, "upper_mark_eV": -0.9}}, "states_at_the_fermi_level_per_eV_per_atom": 0.45, "mean_states_per_eV_per_atom_in_ranges_from_the_fermi_level": {"−1.5 to 0 eV": 0.49, "−0.3 to 0 eV": 0.44, "0 to 0.3 eV": 0.35, "0 to 1.5 eV": 0.46}, "shares_at_the_fermi_level_percent": {"As 4p": 39, "Mn 3d": 23, "Pd 4d": 16, "Ca 3d": 8, "As 4s": 4, "the rest": 9}, "states_at_the_fermi_level_per_eV_per_atom_of_its_element": {"Ca 3d": 0.18, "Mn 3d": 0.52, "Pd 4d": 0.36, "As 4s": 0.05, "As 4p": 0.44}}, "structure": {"cell": {"a": 4.137, "c": 11.257}, "sites": [["Ca", "2a", 0, 0, 0], ["Mn", "2c", 0, 0.5, 0.25], ["Pd", "2d", 0, 0.5, 0.75], ["As", "4e", 0, 0, 0.3815]], "relaxed_in": "r²SCAN", "starting_structure": "a calculated one from the Alexandria database"}, "ground_state": {"method": "r²SCAN", "program": "our DFT code", "energy_above_hull_meV_per_atom": 88, "magnetic_order": "ferromagnetic"}, "notes_on_the_results": {"notes": ["Within 1.5 eV of the Fermi level the density of states, per eV and atom and averaged over about 0.1 eV, is highest (0.93) at +1.35 eV. Within 1.5 eV of the Fermi level it is lowest (0.25) at +0.50 eV."]}, "run_times": {"this_property": ["Our DFT code, r²SCAN single point with density of states, 2 runs (5 atoms, 9×9×9 k-mesh, 17×17×17 k-mesh for the density of states, spin-polarised): 88 to 96 s each on 16 vCPUs (Intel Xeon).", "Of these, the runs added for the analysis of the shells (methods run: r²SCAN) used 23 vCPU-minutes.", "Of these, the runs added for the analysis of the Fermi level (methods run: r²SCAN) used 26 vCPU-minutes.", "A calculation may also rest on runs that weren't added for it."]}}